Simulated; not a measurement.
{"formula": "Sr3Ca3Ga4", "space_group": "Amm2", "property": "orbital make-up of the electronic states", "method": {"name": "r²SCAN, with Löwdin's projections of the states", "program": "our DFT code", "known_error": "In our tests on 61 crystals, our DFT code and VASP agreed within 0.05 eV on a centre and 1 point on a share nine times in ten, but another choice of orbitals often changes a share by 10 to 60% of itself, and typically moves a centre by 0.1 eV, or by 0.3 for an early metal's d and 0.7 for a metal's p."}, "notes": ["Our DFT code projects the states on free atoms' orbitals, made orthogonal by Löwdin's method, and our own script averages over energy, so counts and shares are approximate."], "caution": "Some of these results are doubtful; see the notes after them.", "structure": {"cell": {"a": 4.814, "b": 11.668, "c": 11.278}, "sites": [["Sr", "2a", 0, 0, 0], ["Sr", "4d", 0, 0.174, 0.3297], ["Ca", "2a", 0, 0, 0.6558], ["Ca", "4e", 0.5, 0.2465, 0.5806], ["Ga", "2b", 0.5, 0, 0.2197], ["Ga", "2b", 0.5, 0, 0.4451], ["Ga", "4e", 0.5, 0.1066, 0.8231]], "relaxed_in": "r²SCAN", "starting_structure": "a calculated one from the Alexandria database"}, "values": {"filled_shells": null, "shares_at_the_fermi_level_percent": null}, "ground_state": {"method": "r²SCAN", "program": "our DFT code", "energy_above_hull_meV_per_atom": 69, "magnetic_order": "ferromagnetic", "kind_of_order_is_decided_in_this_method": false}, "notes_on_the_results": {"notes": ["A run for this analysis departs from the ground state's: a moment differs by 0.32 μB. So one of the two isn't converged, or they are in different states. For that reason its figures, which follow, don't count as the crystal's values. Filled states per atom, of the shells that this analysis covers, with their centre, and in brackets their mean energies around the 10% and the 90% mark: Ga 4s, 1.5 electrons at −5.72 eV (−7.17 to −2.91); Ga 4p, 3.0 electrons at −1.17 eV (−3.76 to −0.19). Energies are from the Fermi level, and states are counted down to −17 eV. A shell may have gaps between its marks, and a little weight in a distant band can pull either one far out.", "A run for this analysis departs from the ground state's: a moment differs by 0.32 μB. So one of the two isn't converged, or they are in different states. For that reason its figures, which follow, don't count as the crystal's values. States at the Fermi level, per eV and per atom of each element: Sr 4d 0.620, Ca 3d 0.496, Ga 4s 0.022 and Ga 4p 0.961. So the states there are 23% Sr 4d, 19% Ca 3d, 1% Ga 4s, 49% Ga 4p and 8% in other orbitals. The d shells of Sr and Ca are wide enough to take in part of their neighbours' states, so their shares can be too high. All the states, of both spins, per eV and atom: 0.793 at the Fermi level. Below it they average 0.959 over 0.3 eV and 0.741 over 1.5 eV, and above it 0.797 and 0.609. Within 1.5 eV of the Fermi level, and averaged over about 0.1 eV, that density is highest (1.13) at −0.40 eV, and stays above half of that from −0.88 to +0.78 eV. It is lowest (0.17) at +1.20 eV.", "The remaining notes are on the crystal's structure and ground state.", "The magnetic order is undecided, since no order with opposed spins was tried. DFT often gives a metal weak moments that the real one lacks, so this one's may not be real."]}, "run_times": {"this_property": ["Our DFT code, r²SCAN single point with density of states, 8 runs (10 atoms, 896-point k-mesh for the density of states, spin-polarised): from 3.7 min (200 k-points) to 8.0 min (539 k-points) on 16 vCPUs (AMD EPYC), summing to 46 min.", "Of these, the runs added for the analysis of the shells (methods run: r²SCAN) used 6.4 vCPU-hours.", "Of these, the runs added for the analysis of the Fermi level (methods run: r²SCAN) used 5.9 vCPU-hours.", "A calculation may also rest on runs that weren't added for it."]}}